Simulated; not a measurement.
{"formula": "Ba3Si2B6O16", "space_group": "P-1", "property": "point defect", "of": {"defect": "O vacancy", "site": ["O", "2i", 0.3655, 0.9451, 0.2048]}, "method": {"name": "HSE06 supercell at one k-point, with the atoms held where r²SCAN left them after a search in PBEsol, and corrected for its size", "program": "VASP 6.6.1, with our DFT code for the band gap and the permittivities, and pydefect 0.10.1 for the correction", "known_error": "Seven anion vacancies' levels were 0.5 eV from measured ones on average."}, "notes": ["The remaining notes are on the crystal's structure and ground state.", "The gap in r²SCAN is typically 20 to 30% too narrow, by our tests."], "caution": "Some of these results are doubtful; see the notes after them.", "structure": {"cell": {"a": 5.032, "b": 7.572, "c": 8.547, "alpha": 77.17, "beta": 77.73, "gamma": 87.36}, "sites": [["Ba", "1a", 0, 0, 0], ["Ba", "2i", 0.1211, 0.5798, 0.7341], ["Si", "2i", 0.2589, 0.1738, 0.5595], ["B", "2i", 0.3167, 0.7597, 0.296], ["B", "2i", 0.469, 0.3047, 0.9755], ["B", "2i", 0.4787, 0.0916, 0.253], ["O", "2i", 0.0287, 0.7267, 0.3888], ["O", "2i", 0.2003, 0.3242, 0.9943], ["O", "2i", 0.2786, 0.972, 0.6724], ["O", "2i", 0.2847, 0.1783, 0.3665], ["O", "2i", 0.3551, 0.6391, 0.1784], ["O", "2i", 0.3655, 0.9451, 0.2048], ["O", "2i", 0.4041, 0.7715, 0.8954], ["O", "2i", 0.4987, 0.7057, 0.4147]], "relaxed_in": "r²SCAN", "starting_structure": "a measured one from the Crystallography Open Database"}, "values": {"host_band_gap_eV": 7.37, "stable_charges": [2, 0], "further_charges_may_be_stable": true, "transition_levels": [{"charges": "+2/0", "above_valence_band_eV": 3.49, "below_conduction_band_eV": 3.88}]}, "ground_state": {"method": "r²SCAN", "program": "our DFT code", "energy_above_hull_meV_per_atom": 0, "magnetic_order": "none"}, "notes_on_the_results": {"notes": ["Charges from +2 to 0 were calculated, in a supercell of 108 atoms whose images lie 10.6 Å apart. There, at one mean-value k-point, away from Γ, VASP relaxed nine defect structures with PBEsol, and then, with r²SCAN, the best at each charge that the defect held. A relaxation stops, often at its first step in the second functional, once it is predicted to gain under 4 meV more in the first or 8 meV in the second, and that gain is counted. One that runs out of steps may have up to 50 meV left. The size correction (after Kumagai and Oba) uses a static permittivity of 7.6 to 8.7 by axis. Of three sites it is on the one that is lowest at a charge of +2, by 0.59 and 1.93 eV in PBEsol. Its other charges were started only there, and on another site its levels may differ. Of the eight sites that O has, only three were calculated.", "VASP then ran HSE06 on three of the defect's structures and on the perfect cell, with the atoms held. Those are the states that were stable in r²SCAN or might become so, and the hybrid hasn't tested any other charge. The valence-band top is the perfect cell's highest level, moved by r²SCAN's step from its k-point to the true top, and the gap of 7.4 eV is HSE06's by our DFT code.", "As the Fermi level rises through the gap, the defect's charge goes from +2 to 0. (+2/0) lies 3.49 eV above the valence-band top and 3.88 eV below the conduction-band bottom. It takes more than one electron at once (negative U), and there the charge +1 lies 0.49 eV higher. No negative state was found to be stable in the gap.", "Counting from the valence-band top, the study from r²SCAN's energies, in the same gap, has (+2/0) at 3.48 eV.", "At a charge of +2, its 2 nearest B (at first 1.45 Å away) move about 0.4 Å outwards. At a charge of 0, its 2 nearest B (at first 1.45 Å away) move about 0.25 Å inwards.", "No run was made at a negative charge, since the search stops where PBEsol shows no level of the defect's own for more electrons, so such a state isn't ruled out.", "HSE06 often makes so wide a gap too narrow, by a few tenths of an eV or, in the widest, by over 2 eV, so levels may lie further from one edge or both than is given, and one just inside the true gap may be missed."]}, "run_times": {"this_property": ["Our DFT code, r²SCAN single point (27 atoms, 36 k-points): 5 s on 16 vCPUs (AMD EPYC).", "Our DFT code, HSE06 single point with band energies (27 atoms, 24 k-points, bands at 3 k-points): 3.8 min on 16 vCPUs (Intel Xeon).", "Our DFT code, r²SCAN single point with band energies (27 atoms, 72 k-points, bands at 4 k-points): 12 s on 16 vCPUs (Intel Xeon).", "Our DFT code, r²SCAN DFPT Γ-point phonons, permittivity and Born charges with their ground state (27 atoms, 36 k-points, further k-points of its own for the field's response): 5 s on one H100 GPU.", "pydefect, finite-size charge corrections, 10 runs: 2 to 3 s each on 4 vCPUs, summing to 26 s.", "Its runs, timed or not, include those on the perfect crystal, and the semilocal search for the defect's structures."]}}